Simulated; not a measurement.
{"formula": "Ba2NpSe2S2", "space_group": "I4/mmm", "property": "Bader charges", "method": {"name": "r²SCAN+rVV10, with Bader's analysis of the density", "program": "our DFT code", "known_error": "In our tests on over 100 crystals, our DFT code's and VASP's mean charges of an element differed by 0.01 e in the median, and by about 0.3 e at most, in perchlorates, where our DFT code's match a calculation with all the electrons."}, "notes": ["A Bader charge is not an oxidation state: in a salt it's usually smaller, and in an alloy it also counts how the atoms share the space.", "Our own script averages the atoms' charges, and gives any maximum of the density on a bond between two like atoms of a non-metal or metalloid to those atoms.", "The values leave out spin–orbit coupling.", "The remaining notes are on the crystal's structure and ground state.", "A partly filled 5f shell has several states in r²SCAN, and a calculation can end in one that is up to 0.1 eV per atom above the lowest, with another gap and another ranking of the magnetic orders.", "The ground state's moments on neptunium are the spins alone, without the orbital moments that spin–orbit coupling brings. The real moments on neptunium, and their order, may be quite different, or they may vanish.", "r²SCAN puts the filled 5f levels of neptunium too high and the empty ones too low, so the real gap may be much wider than r²SCAN's.", "With spin–orbit coupling a gap in r²SCAN+rVV10 is usually too narrow, so it needn't be nearer the real one than the gap without.", "r²SCAN+rVV10 can choose the wrong magnetic order, or give one to a crystal that really has none."], "caution": "The crystal's structure or ground state is in some doubt; see the notes after the results.", "values": {"mean_charges_e": {"Ba": 1.52, "Np": 1.93, "Se": -1.27, "S": -1.22}, "mean_basin_volumes_Å3": {"Ba": 29.4, "Np": 18.2, "Se": 44.0, "S": 28.2}}, "structure": {"cell": {"a": 5.179, "c": 16.5}, "sites": [["Ba", "4e", 0, 0, 0.3617], ["Np", "2a", 0, 0, 0], ["Se", "4e", 0, 0, 0.1692], ["S", "4c", 0, 0.5, 0]], "relaxed_in": "r²SCAN+rVV10", "starting_structure": "a calculated one from the Alexandria database"}, "ground_state": {"method": "r²SCAN+rVV10", "program": "our DFT code", "energy_above_hull_meV_per_atom": 22, "magnetic_order": "antiferromagnetic", "kind_of_order_is_decided_in_this_method": false}, "notes_on_the_results": {"notes": ["The remaining notes are on the crystal's structure and ground state.", "The magnetic order is undecided, since the states that were compared may fill their orbitals differently."]}, "run_times": {"this_property": ["Our DFT code, r²SCAN+rVV10 single point with Bader charges (14 atoms, 108 k-points, spin-polarised): 93 s on 16 vCPUs (Intel Xeon)."]}}